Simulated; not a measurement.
{"formula": "SrAs2", "space_group": "P2_1/m", "property": "relaxed structure and formation energy", "method": {"name": "r²SCAN+rVV10", "program": "dft"}, "notes": ["A learned potential took the relaxation's first steps, and DFT finished it. No distortion of lower symmetry was looked for, except any that an order of spins or orbitals brings, so the crystal may be unstable against one.", "The hull is built from a list of measured and predicted phases of these elements, in the same method. Most of those were relaxed by a learned potential and then loosely by DFT, which in a few left the potential's cell as it was.", "A label such as As1 counts that element's sites, in the structure's order.", "The formation energy is relative to fcc Sr (ferromagnetic in r²SCAN+rVV10, unlike the real metal; the moments lower that metal by about 8 meV per Sr atom) and grey As."], "caution": "Some of these results are doubtful; see the notes after them.", "values": {"formation_energy_eV_per_atom": -0.918, "energy_above_hull_meV_per_atom": 23, "cohesive_energy_eV_per_atom": 3.61, "band_gap_eV": 0.0, "states_at_fermi_level_per_eV_per_atom": 0.05, "unenhanced_sommerfeld_coefficient_mJ_per_K2_per_mol_of_atoms": 0.12, "density_g_per_cm3": 5.16, "volume_Å3_per_atom": 25.49, "magnetic_order": "none", "dimensions_of_bonding": 3, "is_polar": false, "nearest_neighbours_Å": {"As–As": 2.51, "Sr–As": 3.16}, "neighbours": {"Sr": "9 As at 3.16 to 3.39 Å [1 more As at 3.78 Å]", "As1": "2 As at 2.53 Å (99° apart) and 5 Sr (2 at 3.19, 2 at 3.21 and 1 at 3.39 Å)", "As2": "2 As at 2.51 Å (100° apart) and 4 Sr (1 at 3.16, 1 at 3.23 and 2 at 3.28 Å)"}, "shortest_distances_of_other_pairs_Å": {"Sr–Sr": 3.85}, "lowest_mixture_of_other_formulas": [{"formula": "SrAs3", "space_group": "C2/m", "share_of_atoms": 0.533, "formation_energy_eV_per_atom": -0.746, "structure_is_from": "the Materials Project"}, {"formula": "Sr3As4", "space_group": "Fdd2", "share_of_atoms": 0.467, "formation_energy_eV_per_atom": -1.163, "structure_is_from": "the Materials Project"}], "energy_above_that_mixture_meV_per_atom": 23}, "structure": {"cell": {"a": 4.618, "b": 3.849, "c": 8.712, "beta": 98.99}, "sites": [["Sr", "2e", 0.0999, 0.25, 0.2227], ["As", "2e", 0.4412, 0.25, 0.9057], ["As", "2e", 0.6645, 0.25, 0.4794]], "relaxed_in": "r²SCAN+rVV10", "before_relaxation": {"source": "a calculated one, made by putting other elements into a structure from the Materials Project or the Crystallography Open Database and relaxing it with the learned potential PET-OMat", "space_group": "P2_1/m", "cell": {"a": 4.57, "b": 3.982, "c": 8.876, "beta": 101.87}, "sites": [["Sr", "2e", 0.0794, 0.25, 0.2188], ["As", "2e", 0.4711, 0.25, 0.9085], ["As", "2e", 0.6684, 0.25, 0.4833]]}}, "notes_on_the_results": {"notes": ["The states at the Fermi level are averaged over about 0.1 eV. Its bands overlap so little that this average may be what gives it most of them, so they and the Sommerfeld coefficient are only rough.", "Through its 9 As, Sr shares faces with 4 Sr, edges with 8 Sr, and corners with 4 Sr.", "Another structure of this formula, one built by analogy with a form of BaAs₂, in space group P2_1/c, lies 8 meV per atom above the crystal.", "No moments survive from a start with parallel spins.", "It has no gap, as the valence and conduction bands overlap, by at least 0.20 eV.", "Its bands, in r²SCAN+rVV10, touch or overlap only slightly, and that functional can close a real gap."], "on_the_method": {"known_error": "On compounds with a large volume per atom in our tests, it missed measured formation enthalpies by 0.06 eV per atom and volumes by 1.7% on average. Its competing phases and elements may have used any of our builds. Put on one zero, their energies agreed within 0.13 meV per atom in nine of ten, but about one magnetic run in fifty ended in another state."}}, "run_times": {"relaxation_and_ground_state": ["The learned potential PET-MAD, first guess at the structure, which DFT may not use (6 atoms): 9 s on 4 vCPUs (Intel Xeon).", "r²SCAN+rVV10 single point, 2 runs (6 atoms): 9 s (216 k-points, light settings) and 10 s (60 k-points, spin-polarised) on 4 vCPUs (AMD EPYC).", "r²SCAN+rVV10 single point, 2 runs (6 atoms): 8 s (216 k-points, spin-polarised, light settings) and 9 s (616 k-points) on 16 vCPUs (AMD EPYC).", "r²SCAN+rVV10 relaxation (6 atoms, 240 k-points, 10 steps): 20 s on 16 vCPUs (AMD EPYC).", "r²SCAN+rVV10 single point with band energies, 2 runs (6 atoms, 320 k-points): 10 s (bands at 420 k-points) and 18 s (bands at 1,424 k-points) on 16 vCPUs (AMD EPYC).", "r²SCAN+rVV10 single point with band energies, 2 runs (6 atoms, 320 k-points): 13 s (bands at 19 k-points) and 14 s (bands at 43 k-points) on 4 vCPUs (AMD EPYC).", "Together these used 21 vCPU-minutes."]}}